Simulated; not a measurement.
{"formula": "Zn2Al5", "space_group": "C2/c", "property": "optical response and colour of a metal", "method": {"name": "r²SCAN", "program": "dft", "known_error": "In our tests on 21 metals, its reflectance near 633 nm missed the measured one by 4 percentage points in the median, but by 19 to 28 in copper, TiN and AuAl₂, and in an earlier test by 38 in VN."}, "notes": ["The spectrum is that of independent particles, without local fields or spin–orbit coupling. The free electrons' damping isn't calculated, but taken as 0.1 eV. The transitions between bands are smeared by 0.1 eV, and their lifetimes, which would smooth peaks and dips, are left out.", "A reflectance is a flat surface's at normal incidence, and the colour is that of its mirror reflection in daylight. They and ε are means over polarisations. The film is free-standing and has that mean ε, and the sunlight is AM1.5G. The sphere is far smaller than the wavelength, and a value for a range is a mean over photon energy.", "The lowest plasmon is taken as the first energy at which ε₁ rises through zero with an ε₂ under 2, or under 5 if that zero is sharp. The strongest peak of energy loss can lie far higher. Over 8 eV ε₁ often grazes zero, so the plasmon can be many eV wide, and another zero could have counted. Its energy hasn't been tested against measurement."], "structure": {"cell": {"a": 11.098, "b": 4.766, "c": 8.456, "beta": 92.82}, "sites": [["Zn", "8f", 0.0698, 0.1227, 0.3916], ["Al", "4e", 0, 0.6192, 0.25], ["Al", "8f", 0.1396, 0.3679, 0.0309], ["Al", "8f", 0.2154, 0.1351, 0.6793]], "relaxed_in": "r²SCAN", "starting_structure": "a calculated one from the Alexandria database"}, "values": {"unscreened_plasma_energy_of_free_electrons_eV": 9.74, "least_unscreened_plasma_energy_over_polarisations_eV": 9.41, "polarisation_of_plasmon_and_onset": "none, as they are those of the mean ε", "lowest_plasmon_eV": 15.13, "interband_onset_eV": null, "reflectance_percent": {"450 nm": 90, "550 nm": 89, "633 nm": 87, "650 nm": 87}, "permittivity_at_633_nm": {"ε1": -54, "ε2": 33}, "interband_ε2": {"0.5 eV": 110, "0.75 eV": 46, "1 eV": 37, "1.25 eV": 56, "1.5 eV": 71, "2 eV": 30, "3 eV": 7.1, "5 eV": 1.3}, "plasmonic_quality_−ε1/ε2_at_633_nm": 1.6, "colour_CIELAB": {"L*": 95, "a*": 0, "b*": -1, "C*": 1}, "sunlight_absorbed_by_an_opaque_piece_percent": 12, "daylight_through_a_10_nm_film_percent": 7, "width_of_hyperbolic_range_eV": 0.0, "absorption_of_a_small_sphere_in_water_um2_per_um3": {"400 to 700 nm": 2.9, "700 to 1350 nm": 1.2}, "mean_interband_ε2_from_800_to_2500_nm": 56}, "ground_state": {"method": "r²SCAN", "program": "dft", "energy_above_hull_meV_per_atom": 81, "magnetic_order": "none"}, "notes_on_the_results": {"notes": ["The free electrons' plasma energy is 9.74 eV (10.1 along b, 9.7 at 6° from a and 9.4 nearly perpendicular to the ab plane). With the transitions between bands, the lowest plasmon lies at 15.13 eV, where the mean ε₁ rises through zero and ε₂, with the free electrons' part, is 0.19.", "Up to 8 eV, the mean ε₂ of the transitions between bands has a local peak of 74 at 1.4 eV. It is already over 1 at 0.3 eV, the lowest energy that is looked at, so no onset is given. A clear window, in which it stays under 1 just above the plasmon, is looked for only where the plasmon lies under 5 eV.", "The absorption of a small sphere of it in water has no strong, clear peak between 0.5 and 5 eV, but rises to 28 μm² per μm³ by 5 eV. The sphere's plasmon needs ε₁ near −3.5 and a small ε₂."]}, "run_times": {"this_property": ["r²SCAN single point with independent-particle optics (14 atoms, 288 k-points, 144-point k-mesh for the optics, 111 bands, k·p interpolation between the k-points): 71 s on 16 vCPUs (AMD EPYC)."]}}